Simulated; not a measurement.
{"material": "amorphous Hf₅₉Zr₄₁ oxide", "nominal_atomic_percent": {"Hf": 19.67, "O": 66.67, "Zr": 13.67}, "how_its_cells_were_made": "The learned potential PET-MAD-S 1.6 cooled 6 melts of about 102 atoms (starting temperature 3900 to 4400 K) at 86 to 97 K/ps, with its pressure corrected to DFT's, to 45% of their starting temperature, and then to 300 K in a few ps. VASP, in r²SCAN+rVV10 without spin, then relaxed each glass's atoms and volume at 0 K. Springs kept the hot anions from pairing. So fast a quench leaves more disorder than a real glass has, and the composition may really crystallise or unmix.", "cell": "Number 6 of 6. One cell's values scatter about the glass's.", "atoms_in_the_cell": {"Hf": 20, "O": 66, "Zr": 13}, "structure": {"method": "A learned potential's quench, last relaxed in r²SCAN+rVV10 by our DFT code.", "cubic_cell_side_angstrom": 10.681, "positions_angstrom": {"Hf": [[10.08, 6.96, 3.42], [10.58, 0.09, 0.72], [6.68, 7.09, 1.49], [1.65, 9.61, 3.25], [5.23, 2.22, 9.97], [0.01, 4.82, 8.17], [2.35, 5.0, 4.42], [3.03, 6.95, 8.62], [6.06, 5.25, 8.87], [9.55, 0.24, 4.51], [10.4, 8.66, 9.02], [2.44, 1.96, 4.96], [7.1, 8.92, 4.63], [4.77, 0.22, 6.88], [9.28, 5.69, 0.16], [10.61, 3.42, 2.18], [5.7, 2.98, 5.76], [2.86, 3.37, 7.88], [6.77, 8.27, 8.97], [7.94, 0.37, 7.63]], "O": [[10.64, 8.91, 4.45], [3.43, 8.42, 2.96], [8.52, 9.21, 8.63], [1.95, 5.39, 7.75], [2.58, 5.32, 2.28], [3.19, 7.3, 6.48], [0.01, 9.75, 7.07], [4.98, 0.61, 0.86], [0.45, 3.21, 6.91], [0.95, 3.45, 4.22], [0.73, 0.88, 5.19], [0.86, 10.65, 9.38], [4.32, 3.4, 1.0], [10.4, 8.84, 0.23], [6.38, 8.62, 2.73], [9.24, 1.56, 6.18], [10.14, 6.6, 9.19], [6.01, 4.63, 6.94], [1.43, 8.05, 8.16], [1.71, 2.72, 1.53], [6.68, 5.29, 2.59], [6.87, 1.18, 9.39], [10.65, 0.04, 2.71], [5.28, 9.62, 5.29], [3.12, 8.42, 10.37], [2.35, 1.5, 7.11], [7.4, 6.62, 7.82], [3.32, 3.21, 3.47], [2.34, 6.09, 10.35], [7.29, 6.33, 10.32], [9.25, 4.13, 9.42], [3.21, 3.82, 5.93], [3.59, 9.93, 8.12], [4.15, 5.86, 4.24], [4.76, 6.43, 1.34], [6.58, 8.82, 0.2], [9.51, 5.2, 6.52], [8.68, 4.02, 1.26], [8.51, 7.3, 4.66], [1.35, 3.5, 9.3], [2.49, 9.32, 5.15], [6.22, 9.79, 7.83], [5.76, 3.14, 3.7], [9.38, 1.37, 8.7], [4.11, 4.37, 9.22], [3.19, 1.72, 10.13], [7.86, 10.5, 3.37], [1.01, 7.79, 2.32], [8.82, 6.93, 1.78], [7.67, 3.89, 5.13], [8.56, 0.13, 0.5], [5.04, 7.04, 8.84], [6.64, 3.68, 9.95], [1.02, 6.48, 4.84], [7.11, 2.01, 1.5], [2.06, 10.53, 1.21], [8.29, 9.92, 5.86], [6.1, 7.22, 5.34], [4.69, 2.19, 7.95], [2.82, 0.63, 3.48], [9.29, 2.31, 3.57], [0.36, 4.95, 0.92], [10.17, 2.09, 0.69], [9.71, 4.92, 3.57], [4.36, 1.5, 5.37], [6.61, 1.41, 6.5]], "Zr": [[9.79, 3.47, 5.35], [2.8, 10.37, 9.87], [4.69, 4.67, 2.61], [4.18, 7.91, 4.86], [6.9, 10.52, 1.48], [2.8, 7.27, 1.36], [7.6, 3.44, 2.92], [8.39, 2.37, 10.38], [1.21, 8.23, 6.11], [3.35, 1.59, 1.82], [2.38, 4.17, 0.22], [0.35, 1.05, 7.4], [7.55, 5.9, 5.97]]}}, "density": {"method": "The volume that VASP's r²SCAN+rVV10 gave after the learned potential's quench.", "known_error": "It was 4% from the measured density (root mean square) in 45 oxide glasses and dense films.", "g_per_cm3": 7.92}, "thermal_conductivity": {"method": "Calculated by the harmonic theory of Allen and Feldman, in r²SCAN+rVV10 without spin, by our plane-wave PAW DFT code. That relaxed the cell's atoms again at its volume, to 0.003 eV/Å, and found its force constants by perturbation theory, at 500 eV and Γ. They were interpolated to 4×4×4 wavevectors, with the long-ranged forces of the Born charges. A mode's diffusivity sums its couplings to the others by the heat flux, and we gave that sum's delta function a Gaussian's standard deviation of 1.1 meV, which is four spacings of the lower half of the modes. The modes have Bose–Einstein statistics, and the structure is frozen at every temperature. Anharmonicity, the long free paths of sound waves, any electrons' heat and a film's interfaces are left out.", "known_error": "It usually reads low, and it failed its check on films. For about 55 bulk oxide glasses at room temperature, it gave a median 0.8 of the measured value, and 0.65 to 1.1 for eight in ten. About a quarter of those were measured as diffusivities, which we multiplied by our own heat capacities. For 19 oxide and nitride films the median was 0.8 too, but that range was 0.5 to 1.6, and it predicted the changes between one laboratory's films no better than assuming none. In–Zn and In–Ga–Zn oxides read 0.45 to 0.75, and no oxide of Hf or Zr could be checked. Other temperatures are nearly unchecked, and the cold values can be much lower still, as Si₃N₄'s was at 100 K.", "at_300_k_w_per_m_k": 0.909, "along_x_y_and_z_at_300_k_w_per_m_k": [0.961, 0.848, 0.919], "by_temperature_w_per_m_k": {"100 K": 0.423, "150 K": 0.603, "200 K": 0.74, "250 K": 0.839, "300 K": 0.909, "400 K": 0.997, "500 K": 1.05, "600 K": 1.08}}, "dielectric_response": {"method": "Perturbation theory in r²SCAN+rVV10 by our DFT code, on a shifted 2×2×2 mesh, with the ions' part from the harmonic modes at Γ. One soft mode can dominate that part in a cell.", "known_error": "These weren't themselves checked against measurements. In 356 oxide cells both constants were a median 2% above those of a method in VASP, whose static constant erred by about 25% against measured oxides. That one was 1.6 to 1.8 times too high for five of nine films with much La or Zr, and only 0.4 to 0.6 of the four highest measured constants, those of Nb₂O₅, SrTa₂O₆, LaLuO₃ and a bismuth borate.", "electronic_dielectric_constant": 4.53, "static_dielectric_constant": 21.0, "mean_born_charges_e": {"Hf": 5.09, "O": -2.54, "Zr": 5.05}}, "run_times": ["r²SCAN+rVV10 relaxation, perturbation theory with a field and Allen–Feldman sums in our DFT code (99 atoms): 741 s on 16 vCPUs (AMD EPYC)."]}